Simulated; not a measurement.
{"formula": "Cs2NaMn(CN)6", "space_group": "P2_1/c", "property": "effective masses", "method": {"name": "r²SCAN without spin–orbit coupling or phonons, as the bare bands' conductivity masses, averaged over each edge's carriers at 300 K", "program": "The DFT code and BoltzTraP2 26.3.1", "known_error": "We have no test on magnets or on bands as narrow as its electrons' and holes', whose masses depend strongly on the functional, and whose real carriers often hop as small polarons."}, "notes": ["A carrier's mass is the harmonic mean over directions.", "The distance to the next band is the least at one k-point, among the states within 0.1 eV of the edge.", "A density-of-states mass is that of one band with both spins which would hold as many carriers.", "The moments are held in their order, which a real crystal may have lost at 300 K. Another order, even of nearly the same energy, can halve or double a heavy mass.", "Values are capped at 50 mₑ. A heavier mass is only rough, and the interpolation's noise can make it far too light.", "The remaining notes are on the crystal's structure and ground state.", "r²SCAN can choose the wrong magnetic order, or give one to a crystal that really has none."], "caution": "Some of these results are doubtful; see the notes after them.", "structure": {"cell": {"a": 7.459, "b": 7.89, "c": 13.202, "beta": 124.44}, "sites": [["Cs", "4e", 0.2357, 0.0612, 0.7513], ["Na", "2a", 0, 0, 0], ["Mn", "2d", 0.5, 0, 0.5], ["C", "4e", 0.263, 0.1432, 0.4769], ["C", "4e", 0.3326, 0.7086, 0.9735], ["C", "4e", 0.372, 0.0112, 0.3234], ["N", "4e", 0.1231, 0.2288, 0.4623], ["N", "4e", 0.2337, 0.6681, 0.457], ["N", "4e", 0.2959, 0.0204, 0.2184]], "relaxed_in": "r²SCAN", "starting_structure": "a calculated one from the Materials Project"}, "values": {"electron_mass_mₑ": 19, "electron_masses_by_direction_mₑ": {"along b": 11, "at 11° from a": 22, "at 11° from the normal to the ab plane": "over 50"}, "electron_density_of_states_mass_mₑ": 8.2, "effective_density_of_conduction_states_at_300_K_per_cm3": 5.9e+20, "conduction_bottom_at": "Γ", "distance_to_the_next_conduction_band_of_its_spin_eV": 0.0, "distance_to_the_conduction_bottom_of_the_other_spin_eV": 2.52, "hole_mass_mₑ": 13, "hole_masses_by_direction_mₑ": {"at 16° from c": 9.3, "along b": 12, "at 16° from the normal to the bc plane": 22}, "hole_density_of_states_mass_mₑ": 4.9, "effective_density_of_valence_states_at_300_K_per_cm3": 2.7e+20, "valence_top_at": "Γ", "distance_to_the_next_valence_band_of_its_spin_eV": 0.0, "distance_to_the_valence_top_of_the_other_spin_eV": 1.13}, "ground_state": {"method": "r²SCAN", "program": "dft", "energy_above_hull_meV_per_atom": 138, "magnetic_order": "ferromagnetic", "kind_of_order_is_decided_in_this_method": false}, "notes_on_the_results": {"notes": ["Electrons, whose edge lies at Γ: 10.6 mₑ along b, 21.9 at 11° from a and 71 at 11° from the normal to the ab plane, with a harmonic mean of 19.4. Their density-of-states mass, that of one band with both spins which would hold as many carriers as all their valleys do, is 8.23 mₑ. At the edge's own wavevector, the next band of its spin lies 0.01 eV higher. Among the states within 0.1 eV of the edge, that vertical distance falls to zero. The other spin's edge lies about 2.52 eV higher.", "The gap of these bands, 0.71 eV, is well under HSE06's, 2.58, but HSE06 can overstate the gaps of such compounds, so either may be the nearer.", "The remaining notes are on the crystal's structure and ground state.", "The magnetic order is undecided, since the lowest states are too close to rank with confidence. The spins lie 7.5 Å or more apart and hardly couple, so they would be paramagnetic at all but the lowest temperatures.", "The gap depends on the order: in r²SCAN and on the same k-points, another state, with opposed spins and no net moment, has a gap that is 0.06 eV wider.", "Without a U, the gap in r²SCAN of a compound with moments on an open d shell can be several times too narrow."]}, "run_times": {"this_property": ["r²SCAN single point with band energies, 5 runs (32 atoms, 64 k-points, spin-polarised): from 35 s (bands at 8 k-points) to 2.4 min (bands at 320 k-points) on 16 vCPUs (AMD EPYC), summing to 7.2 min.", "BoltzTraP2, band interpolation and Boltzmann transport (32 atoms, 6 bands, 115 irreducible k-points): 2 s on 4 vCPUs (AMD EPYC).", "Together these used 1.9 vCPU-hours."]}}